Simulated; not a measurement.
{"material": "amorphous Ta₄₀Zr₄₀Ge₂₀ oxide", "nominal_atomic_percent": {"Ge": 6.25, "O": 68.75, "Ta": 12.5, "Zr": 12.5}, "how_its_cells_were_made": "The learned potential PET-MAD-S 1.6 cooled 6 melts of about 96 atoms (starting temperature 3900 to 4500 K) at 85 to 98 K/ps, with its pressure corrected to DFT's, to 45% of their starting temperature, and then to 300 K in a few ps. VASP, in r²SCAN+rVV10 without spin, then relaxed each glass's atoms and volume at 0 K. Springs kept the hot anions from pairing. So fast a quench leaves more disorder than a real glass has, and the composition may really crystallise or unmix.", "cell": "Number 2 of 6. One cell's values scatter about the glass's.", "atoms_in_the_cell": {"Ge": 6, "O": 66, "Ta": 12, "Zr": 12}, "structure": {"method": "A learned potential's quench, last relaxed in r²SCAN+rVV10 by our DFT code.", "cubic_cell_side_angstrom": 10.751, "positions_angstrom": {"Ge": [[7.74, 4.05, 0.76], [9.75, 1.75, 10.53], [8.33, 6.86, 5.6], [5.7, 0.31, 6.84], [4.74, 9.11, 1.17], [5.71, 7.3, 3.89]], "O": [[0.1, 4.58, 5.66], [10.13, 10.63, 7.11], [10.42, 4.84, 1.97], [0.68, 2.22, 7.92], [10.62, 2.66, 3.25], [8.87, 10.72, 4.48], [3.79, 6.19, 9.53], [8.31, 10.44, 1.66], [8.48, 5.53, 4.42], [5.09, 10.2, 2.51], [6.57, 3.76, 10.29], [9.05, 7.96, 2.66], [7.15, 8.41, 8.09], [1.26, 9.05, 5.16], [8.97, 2.7, 7.18], [8.47, 6.05, 7.13], [2.91, 1.24, 8.13], [4.1, 7.92, 4.2], [3.5, 7.88, 1.25], [3.82, 10.48, 0.35], [0.2, 0.09, 3.19], [7.22, 4.18, 2.39], [8.34, 2.54, 4.64], [2.23, 3.38, 3.76], [0.11, 1.53, 5.52], [3.66, 4.68, 5.81], [0.4, 6.85, 3.94], [2.15, 6.82, 5.95], [5.97, 8.83, 10.69], [2.49, 1.12, 5.46], [3.91, 3.15, 10.09], [4.6, 5.05, 1.28], [10.66, 3.18, 10.08], [6.79, 4.45, 6.15], [6.36, 6.36, 9.49], [4.94, 10.08, 8.06], [6.93, 1.45, 2.89], [2.54, 5.8, 3.25], [8.93, 0.68, 9.49], [10.13, 5.42, 8.96], [6.12, 7.86, 2.29], [1.44, 8.75, 2.61], [8.6, 8.42, 10.22], [5.44, 1.99, 7.25], [10.53, 0.87, 1.04], [6.87, 7.74, 5.14], [8.6, 5.46, 0.16], [9.91, 8.14, 8.21], [4.63, 7.14, 7.27], [4.42, 2.51, 2.34], [4.72, 4.58, 8.08], [1.8, 4.79, 10.68], [0.36, 7.02, 0.29], [5.42, 3.08, 4.52], [1.58, 9.33, 10.37], [1.77, 7.04, 8.35], [5.34, 0.29, 5.14], [1.87, 1.05, 10.36], [8.62, 2.53, 0.93], [2.56, 0.82, 2.67], [9.6, 8.07, 5.62], [1.93, 4.38, 7.97], [1.77, 9.8, 7.77], [5.62, 5.54, 3.92], [3.67, 8.59, 9.37], [7.51, 0.17, 7.01]], "Ta": [[2.22, 7.6, 3.99], [3.01, 10.43, 9.37], [10.74, 5.22, 0.18], [3.12, 5.86, 7.41], [5.24, 1.12, 3.34], [5.15, 3.68, 6.5], [1.37, 1.64, 3.9], [4.9, 4.7, 10.23], [7.27, 4.08, 4.28], [1.36, 0.77, 6.93], [8.97, 1.17, 6.04], [5.42, 7.92, 8.78]], "Zr": [[9.04, 1.2, 2.76], [2.3, 7.33, 10.45], [10.45, 4.05, 7.46], [4.07, 4.31, 3.15], [7.81, 8.65, 1.29], [8.45, 6.69, 9.04], [8.72, 9.73, 8.49], [1.49, 10.51, 1.36], [10.25, 8.93, 3.83], [0.75, 8.15, 6.95], [2.04, 2.92, 9.5], [0.62, 4.81, 3.73]]}}, "density": {"method": "The volume that VASP's r²SCAN+rVV10 gave after the learned potential's quench.", "known_error": "It was 4% from the measured density (root mean square) in 45 oxide glasses and dense films.", "g_per_cm3": 6.36}, "thermal_conductivity": {"method": "Calculated by the harmonic theory of Allen and Feldman, in r²SCAN+rVV10 without spin, by our plane-wave PAW DFT code. That relaxed the cell's atoms again at its volume, to 0.003 eV/Å, and found its force constants by perturbation theory, at 500 eV and Γ. They were interpolated to 4×4×4 wavevectors, with the long-ranged forces of the Born charges. A mode's diffusivity sums its couplings to the others by the heat flux, and we gave that sum's delta function a Gaussian's standard deviation of 1.2 meV, which is four spacings of the lower half of the modes. The modes have Bose–Einstein statistics, and the structure is frozen at every temperature. Anharmonicity, the long free paths of sound waves, any electrons' heat and a film's interfaces are left out.", "known_error": "It usually reads low, and it failed its check on films. For about 55 bulk oxide glasses at room temperature, it gave a median 0.8 of the measured value, and 0.65 to 1.1 for eight in ten. About a quarter of those were measured as diffusivities, which we multiplied by our own heat capacities. For 19 oxide and nitride films the median was 0.8 too, but that range was 0.5 to 1.6, and it predicted the changes between one laboratory's films no better than assuming none. In–Zn and In–Ga–Zn oxides read 0.45 to 0.75, and no oxide of Hf or Zr could be checked. Other temperatures are nearly unchecked, and the cold values can be much lower still, as Si₃N₄'s was at 100 K.", "cautions": ["Some of these results are doubtful; see the notes after them."], "at_300_k_w_per_m_k": 0.807, "along_x_y_and_z_at_300_k_w_per_m_k": [0.756, 0.775, 0.891], "by_temperature_w_per_m_k": {"100 K": 0.407, "150 K": 0.558, "200 K": 0.668, "250 K": 0.748, "300 K": 0.807, "400 K": 0.884, "500 K": 0.928, "600 K": 0.955}, "notes_on_the_results": {"cautions": ["In this cell, some interpolated modes away from Γ are imaginary, and are left out."]}}, "dielectric_response": {"method": "Perturbation theory in r²SCAN+rVV10 by our DFT code, on a shifted 2×2×2 mesh, with the ions' part from the harmonic modes at Γ. One soft mode can dominate that part in a cell.", "known_error": "These weren't themselves checked against measurements. In 356 oxide cells both constants were a median 2% above those of a method in VASP, whose static constant erred by about 25% against measured oxides. That one was 1.6 to 1.8 times too high for five of nine films with much La or Zr, and only 0.4 to 0.6 of the four highest measured constants, those of Nb₂O₅, SrTa₂O₆, LaLuO₃ and a bismuth borate.", "electronic_dielectric_constant": 4.25, "static_dielectric_constant": 18.9, "mean_born_charges_e": {"Ge": 3.99, "O": -2.37, "Ta": 5.83, "Zr": 5.22}}, "run_times": ["r²SCAN+rVV10 relaxation, perturbation theory with a field and Allen–Feldman sums in our DFT code (96 atoms): 524 s on 16 vCPUs (AMD EPYC)."]}